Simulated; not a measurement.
{"material": "amorphous SiO₂/largely crystalline HfO₂ with an oxide layer of 50% Dy and 50% Ga", "family": "dipole layers between amorphous silica and largely crystalline hafnia", "design": {"dopant": "Ga", "codopant": "Dy", "share": 50}, "added_cations_1e14_per_cm2": {"Dy": 3.63, "Ga": 3.63}, "method": "Learned potentials made this structure. NEP89 quenched the two films, and PET-MAD relaxed them, and then, with every mass set to 25 u, melted the middle of the stack at 5000 K, held it at 3200 K for 4.5 ps, cooled it to 1400 K in 9 ps and then to 100 K, and relaxed it. r²SCAN in our DFT code at 500 eV (PAW, Γ point, dipole correction) then relaxed it for up to 12 steps, towards 0.12 eV/Å. Atoms tagged 0 stayed where the potentials put them, and those tagged 2 moved as one body. The undoped stacks' and crystalline oxides' values were calculated beforehand in our DFT code, with the same PAW files. A threshold shift is the vacuum step of a blank, which is the same stack with a layer of HfO₂, less this stack's. The learned potential is poor for open 4f shells, so it melted Y in place of Dy, and only the DFT relaxation tells the two apart. There Dy is trivalent, with its 4f electrons held in the core, so their levels are left out of the gap.", "check_against_measurements": "This method missed its check: for six elements, differences between mean shifts were 0.32 V off, where 0.25 was allowed and predicting no change gives 0.44. That supports a large change's direction, and not its size. The other quantities are unchecked. Measured with Dy alone, in other stacks: about −0.25 V from a 1 nm cap, of which an unknown share reached the interface (Van Elshocht et al., Journal of Vacuum Science and Technology B 27, 209, 2009). No measured shift was compared for Ga.", "limits": "There is no silicon channel, gate metal or fixed charge, and the layer was put at the interface by hand. The potentials have no explicit long-range electrostatics. PET-MAD's energies favour large dipoles more than r²SCAN's do, so it probably exaggerates differences between layers. The slab's free faces can set its gap. The melt's height is fixed by an assumed volume for each oxide, which the added thickness mostly repeats.", "note": "This is one small glass. Its step scatters from glass to glass by 0.6 to 1.2 V, depending on the layer, so only the mean of many is a prediction. A state's shares are as our DFT code divides it among the atoms, and another division would give other shares.", "caution": "Some of these results are doubtful; see the notes after them.", "zero_of_the_shifts": "The blank only adds HfO₂ to HfO₂, which should shift nothing, yet its vacuum step lies 0.26 ± 0.05 V from that of the stack with no layer, for an unknown cause. So the zero of these shifts is unsure by about that much, and those from the blank were mostly more negative than the measured ones. This layer's mean shift is negative from the blank and positive from the stack with no layer, so the calculation doesn't show which way it moves a threshold.", "threshold_shift_of_all_cells_V": {"mean": -0.204, "standard_error": 0.069, "cells": 127, "mean_from_the_stack_with_no_layer": 0.061}, "r2SCAN": {"vacuum_step_hafnia_less_silica_eV": -1.111, "slab_gap_eV": 3.88, "highest_filled_state_shares": {"O": 0.96, "Si": 0.0, "Hf": 0.04, "Dy": 0.0, "Ga": 0.0}, "lowest_empty_state_shares": {"O": 0.54, "Si": 0.0, "Hf": 0.18, "Dy": 0.01, "Ga": 0.27}, "threshold_shift_V": -0.272, "largest_force_left_eV_per_angstrom": 0.101, "dopants": {"Dy": {"effective_coordination_number": 5.69, "oxygen_bond_angstrom": 2.295, "share_of_its_oxygens_on_Si": 0.5, "share_of_its_oxygens_on_Hf": 0.55}, "Ga": {"effective_coordination_number": 4.05, "oxygen_bond_angstrom": 1.874, "share_of_its_oxygens_on_Si": 0.21, "share_of_its_oxygens_on_Hf": 0.64}}, "Si_O_Si_bridges": 44, "oxygens_on_one_Si": 9, "O_O_bonds": 0}, "structure_from_the_learned_potentials": {"cell_angstrom": [10.5, 10.5, 29.0], "elements": "O O O O O O O O Si O Si O O O Si O Si O O Si O Si O O Si Si Si O O O Si O O O Si O Si O O O Si O O O O O O O O Si Si Si Si O Si O O O O Si O O Si O Si O Si O O O Si Si Hf O O Hf Hf O O O O Hf O O O O O Hf O Hf O O O O Hf O O Hf O Hf O Hf O O O O O O Hf O O O O Hf Hf Hf O Hf O O Hf O O O Hf O Hf O O O Hf Hf O O Hf O Hf O O O Hf O Hf O Dy Ga Dy O Ga O O O O Dy O O O O O Ga O O Dy Ga", "tags": "00101010110110110010100000011110010101010110100010100010111100111010101121212222121221211112112121121212221122221211212211212212212211211112121111111111111111111111", "positions_angstrom": [[5.346, 7.885, 5.539], [6.791, 5.822, 5.94], [6.674, 9.963, 10.292], [0.037, 2.566, 6.755], [7.042, 6.518, 11.91], [3.437, 4.273, 8.174], [9.344, 5.762, 13.161], [1.665, 0.792, 5.787], [3.782, 8.801, 11.338], [7.381, 1.993, 10.288], [1.586, 2.216, 6.549], [7.09, 4.941, 9.685], [0.626, 8.94, 10.458], [2.336, 8.826, 7.285], [7.704, 0.54, 9.617], [1.765, 3.11, 10.161], [7.77, 0.373, 6.388], [4.191, 5.452, 5.915], [8.458, 3.887, 12.013], [1.474, 7.513, 7.762], [5.953, 3.322, 12.053], [8.383, 5.905, 6.209], [7.542, 0.557, 7.983], [5.347, 9.317, 7.735], [9.937, 8.491, 5.999], [5.214, 8.133, 8.85], [2.143, 9.734, 5.924], [0.645, 4.204, 12.351], [7.188, 9.226, 12.887], [3.97, 8.592, 9.736], [9.748, 9.491, 11.092], [5.153, 6.782, 7.935], [8.458, 3.424, 8.074], [3.29, 3.717, 12.18], [2.932, 2.97, 8.989], [3.292, 10.202, 11.874], [5.375, 6.476, 6.338], [8.575, 8.383, 10.992], [8.534, 5.994, 7.834], [2.595, 7.715, 11.751], [9.028, 3.075, 6.576], [7.779, 1.504, 12.898], [9.672, 4.883, 10.054], [8.937, 9.77, 6.089], [0.338, 6.483, 11.492], [9.098, 7.178, 5.462], [3.725, 9.862, 5.483], [1.899, 6.135, 6.982], [9.223, 0.225, 10.154], [8.52, 4.809, 8.945], [6.96, 8.657, 11.321], [2.922, 4.879, 6.743], [5.168, 9.394, 6.107], [10.449, 7.977, 7.453], [7.998, 1.626, 14.522], [0.84, 8.941, 5.22], [6.384, 7.548, 9.871], [1.49, 1.813, 12.673], [10.18, 9.774, 12.66], [1.796, 3.12, 11.816], [6.382, 10.398, 5.674], [2.355, 1.893, 7.935], [1.301, 7.488, 10.747], [4.279, 2.758, 9.941], [7.449, 2.64, 11.759], [8.192, 1.866, 5.88], [4.594, 3.746, 11.213], [2.261, 3.598, 5.951], [1.741, 7.027, 9.27], [8.988, 4.465, 5.724], [9.856, 5.092, 11.689], [6.313, 6.002, 10.59], [3.852, 2.413, 23.355], [6.966, 4.15, 20.03], [2.563, 4.166, 23.725], [5.205, 7.472, 18.456], [1.186, 4.165, 22.255], [0.064, 9.415, 21.958], [7.844, 5.908, 21.764], [7.838, 9.41, 21.764], [2.94, 1.068, 18.466], [3.849, 9.413, 23.356], [1.536, 9.22, 17.875], [5.317, 5.914, 21.957], [5.003, 7.663, 23.776], [4.882, 3.826, 16.588], [2.59, 9.413, 21.772], [3.153, 5.178, 16.881], [10.213, 3.814, 15.204], [0.392, 5.373, 14.401], [2.334, 5.894, 14.957], [7.808, 7.662, 23.716], [4.96, 0.682, 16.727], [9.241, 8.841, 16.587], [1.186, 7.666, 22.257], [3.887, 5.978, 18.92], [2.558, 0.663, 23.727], [2.37, 9.625, 19.609], [1.513, 6.149, 17.677], [3.854, 5.913, 23.353], [9.135, 6.717, 18.437], [6.438, 4.165, 22.25], [2.906, 3.632, 18.335], [10.249, 7.666, 23.78], [5.005, 4.164, 23.777], [2.56, 7.666, 23.728], [7.594, 5.232, 15.895], [7.235, 2.999, 14.856], [9.097, 9.413, 23.348], [2.594, 5.917, 21.771], [0.067, 2.416, 21.959], [5.313, 9.415, 21.96], [1.077, 4.222, 20.143], [9.099, 2.414, 23.348], [0.616, 2.212, 15.84], [6.706, 0.235, 17.417], [5.0, 0.664, 23.779], [1.551, 2.393, 19.304], [7.807, 0.666, 23.713], [10.247, 0.664, 23.777], [7.981, 7.06, 16.689], [6.454, 7.479, 20.1], [7.81, 4.167, 23.726], [4.091, 9.109, 18.718], [6.43, 0.665, 22.247], [7.841, 2.422, 21.764], [0.478, 7.895, 16.81], [0.07, 5.916, 21.964], [10.252, 4.163, 23.779], [1.136, 0.62, 20.186], [1.184, 0.665, 22.255], [9.099, 5.912, 23.35], [2.287, 3.477, 15.92], [6.62, 6.06, 17.981], [6.433, 7.665, 22.247], [1.532, 7.75, 20.12], [2.066, 5.904, 19.642], [2.343, 0.931, 15.62], [5.255, 8.366, 11.897], [2.592, 2.411, 21.773], [7.75, 6.026, 19.652], [5.314, 2.415, 21.959], [3.584, 2.206, 16.906], [6.708, 0.716, 19.507], [3.295, 9.534, 16.468], [3.726, 7.019, 14.681], [1.809, 10.343, 13.359], [0.333, 2.22, 17.769], [5.874, 8.183, 13.779], [9.942, 6.572, 15.636], [6.591, 8.712, 17.411], [4.856, 5.322, 10.797], [9.586, 1.221, 14.837], [8.844, 9.314, 14.409], [5.229, 6.356, 13.929], [4.078, 7.086, 16.603], [7.32, 2.406, 17.668], [7.375, 0.373, 15.414], [4.189, 8.826, 14.482], [6.748, 3.749, 16.522], [1.426, 8.718, 15.262], [7.387, 7.668, 14.838], [7.221, 5.227, 13.726], [7.222, 2.433, 19.578]]}, "structure_after_r2SCAN": {"cell_angstrom": [10.5, 10.5, 29.0], "elements": "O O O O O O O O Si O Si O O O Si O Si O O Si O Si O O Si Si Si O O O Si O O O Si O Si O O O Si O O O O O O O O Si Si Si Si O Si O O O O Si O O Si O Si O Si O O O Si Si Hf O O Hf Hf O O O O Hf O O O O O Hf O Hf O O O O Hf O O Hf O Hf O Hf O O O O O O Hf O O O O Hf Hf Hf O Hf O O Hf O O O Hf O Hf O O O Hf Hf O O Hf O Hf O O O Hf O Hf O Dy Ga Dy O Ga O O O O Dy O O O O O Ga O O Dy Ga", "tags": "00101010110110110010100000011110010101010110100010100010111100111010101121212222121221211112112121121212221122221211212211212212212211211112121111111111111111111111", "positions_angstrom": [[5.346, 7.885, 5.539], [6.791, 5.822, 5.94], [6.685, 9.933, 10.269], [0.037, 2.566, 6.755], [7.0, 6.564, 11.88], [3.437, 4.273, 8.174], [9.264, 5.784, 13.07], [1.665, 0.792, 5.787], [3.779, 8.845, 11.307], [7.357, 1.982, 10.263], [1.586, 2.216, 6.549], [7.093, 4.939, 9.688], [0.633, 8.94, 10.455], [2.336, 8.826, 7.285], [7.696, 0.528, 9.611], [1.767, 3.085, 10.169], [7.77, 0.373, 6.388], [4.191, 5.452, 5.915], [8.46, 3.861, 11.963], [1.474, 7.513, 7.762], [5.947, 3.362, 12.023], [8.383, 5.905, 6.209], [7.542, 0.557, 7.983], [5.347, 9.317, 7.735], [9.937, 8.491, 5.999], [5.214, 8.133, 8.85], [2.143, 9.734, 5.924], [0.621, 4.192, 12.321], [7.179, 9.22, 12.846], [3.961, 8.595, 9.714], [9.741, 9.481, 11.071], [5.153, 6.782, 7.935], [8.458, 3.424, 8.074], [3.287, 3.726, 12.169], [2.932, 2.97, 8.989], [3.291, 10.256, 11.81], [5.375, 6.476, 6.338], [8.588, 8.355, 10.962], [8.534, 5.994, 7.834], [2.6, 7.762, 11.748], [9.028, 3.075, 6.576], [7.683, 1.494, 12.864], [9.686, 4.906, 10.028], [8.937, 9.77, 6.089], [0.378, 6.468, 11.506], [9.098, 7.178, 5.462], [3.725, 9.862, 5.483], [1.899, 6.135, 6.982], [9.219, 0.215, 10.136], [8.52, 4.809, 8.945], [6.97, 8.615, 11.3], [2.922, 4.879, 6.743], [5.168, 9.394, 6.107], [10.449, 7.977, 7.453], [7.859, 1.623, 14.489], [0.84, 8.941, 5.22], [6.39, 7.545, 9.844], [1.485, 1.838, 12.726], [10.154, 9.792, 12.632], [1.791, 3.122, 11.826], [6.382, 10.398, 5.674], [2.355, 1.893, 7.935], [1.312, 7.49, 10.75], [4.281, 2.756, 9.932], [7.425, 2.639, 11.728], [8.192, 1.866, 5.88], [4.581, 3.76, 11.191], [2.261, 3.598, 5.951], [1.746, 7.028, 9.271], [8.988, 4.465, 5.724], [9.849, 5.078, 11.658], [6.293, 6.005, 10.562], [3.434, 2.44, 23.199], [6.557, 4.173, 19.897], [2.144, 4.193, 23.569], [4.947, 7.504, 18.334], [0.768, 4.192, 22.099], [-0.354, 9.442, 21.802], [7.426, 5.935, 21.608], [7.42, 9.437, 21.608], [2.796, 1.116, 18.498], [3.43, 9.44, 23.2], [1.357, 9.318, 17.701], [4.899, 5.941, 21.801], [4.584, 7.69, 23.62], [4.739, 3.822, 16.566], [2.172, 9.44, 21.616], [3.006, 5.179, 16.789], [10.109, 3.841, 15.088], [0.283, 5.431, 14.348], [2.238, 5.885, 14.828], [7.39, 7.689, 23.56], [4.788, 0.68, 16.682], [9.083, 8.845, 16.559], [0.767, 7.693, 22.101], [3.618, 6.034, 18.833], [2.139, 0.69, 23.57], [2.097, 9.685, 19.471], [1.313, 6.17, 17.502], [3.436, 5.94, 23.197], [8.875, 6.674, 18.402], [6.019, 4.192, 22.094], [2.701, 3.678, 18.262], [9.831, 7.693, 23.624], [4.586, 4.191, 23.621], [2.142, 7.693, 23.572], [7.491, 5.224, 15.856], [7.104, 3.004, 14.805], [8.679, 9.44, 23.192], [2.176, 5.944, 21.615], [-0.352, 2.442, 21.803], [4.895, 9.442, 21.804], [0.753, 4.26, 19.988], [8.68, 2.441, 23.192], [0.522, 2.229, 15.685], [6.528, 0.239, 17.376], [4.582, 0.691, 23.623], [1.346, 2.432, 19.227], [7.389, 0.693, 23.557], [9.829, 0.691, 23.621], [7.806, 7.086, 16.635], [6.135, 7.494, 19.977], [7.392, 4.193, 23.57], [3.831, 9.124, 18.605], [6.012, 0.692, 22.091], [7.422, 2.449, 21.608], [0.339, 7.931, 16.698], [-0.349, 5.943, 21.808], [9.833, 4.19, 23.623], [0.798, 0.642, 20.021], [0.765, 0.692, 22.099], [8.68, 5.939, 23.194], [2.189, 3.488, 15.828], [6.359, 6.095, 17.842], [6.014, 7.692, 22.091], [1.185, 7.783, 19.943], [1.764, 5.945, 19.484], [2.236, 0.928, 15.556], [5.24, 8.384, 11.86], [2.174, 2.438, 21.617], [7.425, 6.014, 19.531], [4.896, 2.442, 21.803], [3.425, 2.209, 16.886], [6.373, 0.737, 19.447], [3.17, 9.537, 16.363], [3.631, 7.009, 14.552], [1.791, 10.312, 13.299], [0.258, 2.237, 17.602], [5.812, 8.2, 13.73], [9.779, 6.617, 15.54], [6.371, 8.735, 17.311], [4.833, 5.331, 10.753], [9.444, 1.22, 14.79], [8.787, 9.35, 14.376], [5.176, 6.362, 13.876], [3.892, 7.107, 16.483], [7.166, 2.411, 17.634], [7.229, 0.377, 15.374], [4.076, 8.826, 14.373], [6.603, 3.757, 16.47], [1.268, 8.733, 15.128], [7.299, 7.679, 14.778], [7.158, 5.227, 13.688], [6.921, 2.45, 19.519]]}, "notes_on_the_results": {"known_limit": "Where our DFT code holds a lanthanide's 4f shell in the core, it uses pslibrary's PAW files with an added f projector. That projector was set by agreement with VASP, so a repeat in VASP isn't wholly independent. "}, "run_times": ["melt and quench of 2 cells with the learned potential PET-MAD, 64 runs (164 atoms): 2,379 to 7,115 s each on 4 vCPUs (AMD EPYC, Intel Xeon).", "r²SCAN relaxation in our DFT code, 128 runs (164 atoms): 133 to 1,207 s each on 16 vCPUs (AMD EPYC, Intel Xeon).", "HSE06 single point in our DFT code, 4 runs (164 atoms): 446 to 975 s each on 16 vCPUs (AMD EPYC, Intel Xeon)."]}